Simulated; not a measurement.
{"formula": "Li5US5", "space_group": "C2/m", "property": "refractive index and optical absorption", "method": {"name": "r²SCAN by independent particles, moved to HSE06's gap, without excitons, local fields, phonons or spin–orbit coupling", "program": "dft", "known_error": "We have no test on magnets, and in our tests on 54 other crystals with direct gaps over 1.2 eV, it missed the refractive index measured below the gap by 3% on average."}, "notes": ["In a magnet one shift for all transitions is crude, and those within an ion's own shell, which colour many such crystals, are missing. With uranium, spin–orbit coupling could lower the edge by anything from almost nothing to about 1.2 eV, and no value from this spectrum is corrected for that. If p, d or f levels of uranium form a band edge, spin–orbit coupling mixes them, which can brighten a weak or forbidden transition, though not one that parity forbids. r²SCAN misplaces the f levels of uranium, so the transitions from or to them are unreliable.", "Spin–orbit coupling, which is left out, splits a partly filled f shell, and may change the gap and this spectrum markedly.", "The onsets share the error of HSE06's gap. We have no test on such magnets, and in our tests on four magnetic dioxides of actinides HSE06 missed the measured gap by 0.3 eV on average.", "The remaining notes are on the crystal's structure and ground state.", "A partly filled 5f shell has several states in r²SCAN, and a calculation can end in one that is up to 0.1 eV per atom above the lowest, with another gap and another ranking of the magnetic orders.", "The ground state's moments on uranium are the spins alone, without the orbital moments that spin–orbit coupling brings. The real moments on uranium, and their order, may be quite different, or they may vanish.", "r²SCAN puts the filled 5f levels of uranium too high and the empty ones too low, so the real gap may be much wider than r²SCAN's.", "With spin–orbit coupling a gap in r²SCAN is usually too narrow, so it needn't be nearer the real one than the gap without.", "r²SCAN can choose the wrong magnetic order, or give one to a crystal that really has none."], "structure": {"cell": {"a": 12.111, "b": 5.259, "c": 7.362, "beta": 109.87}, "sites": [["Li", "2a", 0, 0, 0], ["Li", "4i", 0.3054, 0, 0.177], ["Li", "4i", 0.3099, 0, 0.6334], ["U", "2c", 0, 0, 0.5], ["S", "2d", 0, 0.5, 0.5], ["S", "4i", 0.1503, 0, 0.3191], ["S", "4i", 0.1683, 0, 0.8279]], "relaxed_in": "r²SCAN", "starting_structure": "a calculated one from the Alexandria database"}, "values": {"refractive_index_at_long_wavelengths": 2.22, "electronic_permittivity": 4.95, "refractive_index_at_589_nm": 2.37, "refractive_index_at_589_nm_by_polarisation": {"at 23° from a": 2.35, "along b": 2.38, "at 43° from c": 2.4}, "birefringence_at_long_wavelengths": 0.035, "birefringence_at_589_nm": 0.05, "abbe_number": null, "onset_of_direct_absorption_at_1_per_μm_eV": 3.1, "onset_above_band_gap_eV": 0.49, "onset_of_direct_absorption_at_10_per_μm_eV": 3.16, "direct_absorption_at_589_nm_per_μm": 0, "efficiency_of_an_ideal_solar_cell_0.5_μm_thick_by_direct_absorption_percent": 3.5}, "ground_state": {"method": "r²SCAN", "program": "dft", "energy_above_hull_meV_per_atom": 29, "magnetic_order": "antiferromagnetic"}, "notes_on_the_results": {"notes": ["Every transition is moved up by 1.25 eV, which makes the least direct gap 2.65 eV, as in HSE06. The band gap in HSE06 is 2.60 eV, and without phonons nothing is absorbed between the two.", "The transition across r²SCAN's least direct gap is forbidden or nearly so: its Kane energy 2|p|²/m is under 0.01 eV. The first transition at that point whose mean Kane energy is 1 eV or more lies 2.76 eV higher.", "Direct absorption that is under 1 per μm, but can still matter in a thick piece, begins at the least direct gap of 2.65 eV.", "The polarisations' onsets lie close together: their spread, from where one reaches 1 per μm to where all do, is 0.02 eV.", "Up to 10 eV, the mean ε₂, smoothed by 0.1 eV, has peaks of 3.8 at 3.3 eV, 4.0 at 3.8 eV, 3.7 at 4.3 eV and 5.4 at 6.3 eV.", "The mean index rises by 0.1515 from 656 to 486 nm, for an Abbe number of 9.1, which doesn't count, since the crystal absorbs at or near those wavelengths.", "Sunlight (AM1.5G) offers 5.0 mA/cm² above the band gap of 2.60 eV, of which a film 500 nm thick on a mirror, with no reflection at its front, absorbs 1.7. With only the radiative loss of a perfect absorber with that gap, a film's efficiency would be 3.5%."]}, "run_times": {"this_property": ["HSE06 single point with band energies, 2 runs (22 atoms, 24 k-points, bands at 4 k-points, spin-polarised): 6.0 to 8.4 min each on 32 vCPUs (AMD EPYC).", "PBEsol+U single point, 2 runs (22 atoms, 8 k-points, spin-polarised): 13 to 21 s each on 4 vCPUs (AMD EPYC).", "PBEsol+U search for the lowest filling of the orbitals (22 atoms, 8 k-points, spin-polarised, light settings): 21 s on 4 vCPUs (AMD EPYC).", "r²SCAN single point with independent-particle optics, 2 runs (22 atoms, 120 k-points, spin-polarised): 55 s (1 k-point for the optics, 55 empty bands) and 18 min (109 empty bands, k·p interpolation between the k-points) on 16 vCPUs (AMD EPYC).", "Together these used 13 vCPU-hours."]}}